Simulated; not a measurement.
{"formula": "LaCuOSe", "space_group": "P4/nmm", "property": "lattice thermal conductivity", "of": {"temperature_K": 300}, "method": {"name": "the phonons' Boltzmann equation with three-phonon, four-phonon and isotope scattering, and wave-like tunnelling between branches, on forces from r²SCAN", "program": "The DFT code, phono3py 4.13 and FourPhonon 1.3, with our own scripts for the force constants", "known_error": "In our tests near 300 K, some in PBEsol, crystals that were too anharmonic for this method or had imaginary modes came out at 0.3 to 4 times the measured value."}, "notes": ["Wavevectors q are in the reciprocal axes of the conventional cell.", "The remaining notes are on the crystal's structure and ground state.", "r²SCAN puts Cu's and Ag's filled d levels too high, so such a compound's gap is typically 0.6 to 1.1 eV too narrow, and can close."], "caution": "Some of these results are doubtful; see the notes after them.", "structure": {"origin_choice": 2, "cell": {"a": 4.057, "c": 8.815}, "sites": [["La", "2c", 0.25, 0.25, 0.3596], ["Cu", "2a", 0.75, 0.25, 0], ["O", "2b", 0.75, 0.25, 0.5], ["Se", "2c", 0.25, 0.25, 0.8331]], "relaxed_in": "r²SCAN", "starting_structure": "a measured one from the Crystallography Open Database"}, "values": {"conductivity_W_per_m_K": null}, "ground_state": {"method": "r²SCAN", "program": "dft", "energy_above_hull_meV_per_atom": 0, "magnetic_order": "none"}, "notes_on_the_results": {"notes": ["The conductivity isn't settled, since at 300 K the calculated widths of its phonons are on average 19.0% of their frequencies, counting none as over 100%, and we trust this perturbation theory only up to 8%. Without four-phonon scattering, whose calculated rates are unsure once they are so high, the mean width would be 9.8%. The fitted force constants give no imaginary phonon.", "The solution itself came to 1.64 W/(m K), as a mean over directions. That and the figures below may be far off, and count as no values. In our tests, crystals that were too anharmonic mostly came out at 0.4 to 0.9 times their measured conductivities, but CuI at 4 times. The force constants were fitted to the forces in 90 randomly displaced supercells, with Born charges found by perturbation theory with r²SCAN.", "By direction, the solution came to 2.28 W/(m K) in the plane of a and b, and 0.37 along c.", "The heat capacity is 2.10 MJ/(m³ K). In displacements as large as classical thermal motion's, the cubic forces are 18% of the harmonic ones. The strongest bonds set that figure, which says little of a loosely held atom. Over all the modes, most of which carry little heat, the phonons' widths are on average 19.0% of their frequencies, and would be 9.8% without four-phonon scattering. Four-phonon collisions make 15% of the scattering of those that carry the heat.", "Half of the heat is carried by phonons below 325 cm⁻¹, and nine tenths below 418, in a spectrum that reaches 540 and whose widest gap runs from 204 to 279. Half is carried by free paths of over 3.3 nm, in modes that hold 6.7% of the heat capacity. Half is carried by phonons that are faster than 2.9 km/s, and half by those that live longer than 1.0 ps. These medians follow whichever modes still carry the heat, so more scattering can raise them. Those figures are of the mean over directions. In the worst one, half of the heat is carried by modes that hold 0.17% of the heat capacity, and the carriers' velocities have a median component that way of 1.9 km/s, and their lifetimes a median of 1.1 ps. In the best, those are 4.9%, 2.3 km/s and 1.0 ps.", "By frequency, in steps of 50 cm⁻¹ from zero, the shares of the heat are 9, 12, 13, 3, 0, 3, 27, 22, 5 and 5%, with 2% above 500. By branch, counted from the lowest at each wavevector, the first 6 carry 2, 4, 3, 0, 0 and 1%, and the other 18 together 89%.", "These are the 8 modes with the largest shares of the heat on this mesh of 1,183 wavevectors, each with its number of equivalent wavevectors, its frequency, speed and lifetime, and their joint share: branch 21 at q = (1/13, 0, 1/7), ×8, 356 cm⁻¹, 11 km/s, 1.1 ps, 1.6%; branch 3 at q = (1/13, 0, 0), ×4, 31 cm⁻¹, 4.7 km/s, 5.5 ps, 1.6%; branch 2 at q = (1/13, 1/13, 0), ×4, 26 cm⁻¹, 2.8 km/s, 14 ps, 1.2%; branch 21 at q = (1/13, 1/13, 3/7), ×8, 349 cm⁻¹, 8.6 km/s, 1.3 ps, 1.1%; branch 2 at q = (1/13, 0, 0), ×4, 15 cm⁻¹, 2.3 km/s, 15 ps, 1.1%; branch 21 at q = (1/13, 1/13, 2/7), ×8, 357 cm⁻¹, 8.7 km/s, 1.1 ps, 0.9%; branch 21 at q = (1/13, 0, 2/7), ×8, 332 cm⁻¹, 8.5 km/s, 1.0 ps, 0.9%; branch 21 at q = (2/13, 1/13, 3/7), ×16, 387 cm⁻¹, 7.0 km/s, 0.81 ps, 0.9%. The modes nearest Γ also stand for the longer waves that the mesh misses, so their shares, and those of the lowest frequencies, depend on the mesh.", "It would be 53% higher without four-phonon scattering, the same with one isotope of each element, and 3% lower by relaxation times, which treat every collision as resisting the flow. The rise without four-phonon scattering is more than those collisions' share suggests, partly since it rests on modes with little other scattering, which are sampled coarsely. Tunnelling between modes gives 11% of it, or 0.18 W/(m K), which is left out of the shares of the heat above. Our own correction for the longest sound waves, which phono3py's mesh samples poorly, gives 2% of the conductivity. In grains of 100 nm, whose walls scatter every phonon, it is 1.57 W/(m K), or 96% as much. Of the heat in those grains, tunnelling aside, half is carried below 326 cm⁻¹ and nine tenths below 419, and the lowest three branches carry 9%. With the bulk crystal's tunnelling, the conductivity within such a grain is 2.18 W/(m K) along a, 2.18 along b and 0.36 along c. Tunnelling isn't calculated again for the mean values without four-phonon scattering, with one isotope of each element and in grains, but is held at 0.18 W/(m K).", "By the fitted force constants, the lowest optical mode at Γ is 41 cm⁻¹, moving the atoms mostly perpendicular to c, with 69% of its kinetic energy on Cu and 30% on Se; and the lowest mode of the waves that double the cell, at Z, is 28 cm⁻¹, moving the atoms mostly perpendicular to c, with 40% of its kinetic energy on La, 33% on Cu and 23% on Se. Under 40 cm⁻¹ the fit can be off by tens of cm⁻¹, and can hide a weak instability.", "At 300 K its phonons are strongly damped. Heat then also shifts their frequencies, which is left out, and can change the value by a third or more.", "A separate calculation of its harmonic spectrum, by frozen waves, found no imaginary mode at its own wavevectors."]}, "run_times": {"this_property": ["Drawing of randomly displaced supercells: 1 s on 4 vCPUs (AMD EPYC).", "r²SCAN single point, 82 runs: from 20 s (24 atoms, 12 k-points) to 53 s (40 atoms, 8 k-points) on 4 vCPUs (AMD EPYC), summing to 50 min.", "r²SCAN single point, 12 runs: from 15 s (40 atoms, 12 k-points) to 35 s (40 atoms, 3×3×3 k-mesh) on 16 vCPUs (AMD EPYC), summing to 4.3 min.", "r²SCAN DFPT permittivity and Born charges with their ground state (8 atoms, 100 k-points, further k-points of its own for the field's response): 57 s on 4 vCPUs (AMD EPYC).", "phono3py and FourPhonon, phonon Boltzmann transport with three-phonon scattering and randomly sampled four-phonon processes, after a fit of force constants to given forces (8 atoms, 1,183 three-phonon q-points): 3.0 min on 16 vCPUs (AMD EPYC).", "Together these used 5.4 vCPU-hours."]}}